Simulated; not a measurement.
{"property": "formation energy and charge levels of a defect in a 2D semiconductor or insulator", "host": "monolayer MoSe₂ (2H)", "formula": "MoSe2", "defect": "O on a site of Se", "symbol": "O_Se", "series": ["Atoms on a site of Se, in monolayer MoSe₂, with what is put in changing", "Monolayers with O on the site of an anion, with the host changing"], "method": "Plane-wave PAW DFT in our DFT code, on a free-standing monolayer that repeats only in its plane, with no symmetry and no vibrations. r²SCAN+rVV10 made 57 rough relaxations in a cell of 48 sites at one k-point, from different sites, remade bonds, random moves and net spins, and from the lowest neutral shapes among 120 relaxations in the learned potential PET-MAD and in another. r²SCAN+rVV10 relaxed the lowest few at each charge in the main cell of 108 sites at Γ, and HSE06, which has no dispersion here, relaxed the lowest few of those, and each charge's shape at the next. r²SCAN+rVV10 also tried HSE06's lowest. rev-vdW-DF2 relaxed only r²SCAN+rVV10's lowest, or failing that HSE06's. Each of these three functionals has its own lattice, which is held. Forces were brought under 0.025 eV/Å. The charges from −2 to +2 were tried. The screened hybrid is a single point on HSE06's structure. It is r²SCAN with a share of exact exchange that follows the sheet's calculated screening, from 6% at short range to 100% at long range. Spin–orbit coupling is only in the values that name it, which are single points with any moment along the normal. Each listed charge's lowest state in the main cell was tested by our DFT code's search for lower electronic states. A charged cell is corrected to a lone defect by our own form of the dielectric-slab correction (after Komsa and others, Phys. Rev. X 4, 031044), with r²SCAN+rVV10's static polarisabilities and the far atoms' potentials. The large cell has 243 sites.", "lab_check_and_known_error": "This kind missed its lab check for levels, sites and ionisation energies, and passed it for the type of doping. The levels were measured by tunnelling in Mo and W dichalcogenides on substrates, while these sheets are free, and are themselves uncertain by 0.1 to 0.35 eV. With spin–orbit shifts added, HSE06's one-electron levels missed 21 measured depths by 0.30 eV on average (14% of the gap, against a mark of 10%), mostly by being shallower, and ordered 87% of clearly different pairs rightly. Its charge transition levels missed 12 by 0.29 eV (15%), the screened hybrid's by 0.27 (14%), and both ordered only 55% rightly. HSE06 had the measured type of doping in 24 of 26 cases, and the site, shape or spin in 10 of 14, some of them measured on thicker crystals, and two hosts' ionisation energies missed by 3% on average. Before doubtful measurements were set aside those were 25 of 29, 10 of 15 and, for three hosts, 6%. No formation energy was checked against a measurement. In r²SCAN+rVV10, and mostly in Mo and W dichalcogenides, a cell about twice as large moved formation energies and levels by 0.02 eV on average (under 1% of the mean energy or gap), though a shallow carrier's can move by 0.2. In that functional VASP repeated 49 formation energies to 0.02 eV on average (0.7% of their mean size), and 99 levels to under 0.01 eV (0.3% of the gap). In 59 cases from across this kind, a search with three times the starts found an HSE06 state that was over 0.1 eV lower (4% of a typical gap) at 10 of 195 charges, by up to 0.85 eV, though at none in a Mo or W dichalcogenide.", "definitions": "A defect counts as named while its guests stay near their sites and no other atom leaves its own by most of a bond. Other defects of the same atoms, such as swaps, weren't searched in full. Charge transition levels are thermodynamic, between the lowest shapes and spins found at each charge, and include the weakly screened energy of charging a sheet in vacuum. Of the band gaps, only the screened hybrid's and G₀W₀'s have that energy too, so a level just beyond another method's edge (a negative depth) can be inside a free sheet's gap. The screened hybrid's depths can be a few tenths of an eV too large, as its gap is mostly wider than G₀W₀'s and lacks spin–orbit coupling. A substrate or a dielectric would narrow the gap, and make donors and acceptors shallower. A carrier spreads over the cell if its mean weight on the outer half of the atoms is over 60% of that on all. A charge that is only such a carrier isn't counted, and a method that doesn't hold a charge has no value for its levels. A defect that is positive at mid-gap acts as a donor, and one that is negative as an acceptor, while a neutral one may still be a deep trap. There two charges are given where a level lies within 0.1 eV, and a neutral defect's spread carrier counts as given up. The screening length is 2π times the in-plane polarisability. One-electron levels are Kohn–Sham eigenvalues above that method's valence band, aligned by the far atoms with no charge correction. They're among the ten bands on either side of the last filled one, less those that spread over the cell. Without spin or spin–orbit coupling each holds two electrons. HSE06's solid reservoirs have r²SCAN+rVV10's cells, which are scaled to its own minimum unless they hold layers, chains or molecules. In a limit that is rich in one of the host's elements, the monolayer sets the other's, and no further compound is considered. A method in which the monolayer is unstable against its elements has no such limits. Heights count from the bent sheet, and nearest atoms are in Å from the defect's middle, with z along the normal. Moments are Hirshfeld's. A small v is a vacancy.", "notes": ["At the charge +2, r²SCAN+rVV10 didn't hold a further hole at the defect.", "At the charge +1, r²SCAN+rVV10 didn't hold a further hole at the defect.", "At the charge -1, HSE06 didn't hold a further electron at the defect.", "At the charge -2, r²SCAN+rVV10 didn't hold a further electron at the defect."], "host_values": {"lattice_constants_Å": {"HSE06": [3.281], "r²SCAN+rVV10": [3.304], "rev-vdW-DF2": [3.304]}, "bonds_in_HSE06_Å": {"Mo–Se": [2.51]}, "band_gap_eV": {"HSE06": 1.98, "screened hybrid": 2.44, "r²SCAN+rVV10": 1.57, "rev-vdW-DF2": 1.49, "r²SCAN+rVV10 with spin–orbit coupling": 1.46, "G₀W₀ from r²SCAN, on HSE06's structure": 2.18}, "valence_band_from_the_vacuum_eV": {"HSE06": -5.72, "screened hybrid": -5.99, "r²SCAN+rVV10": -5.58, "rev-vdW-DF2": -5.53, "r²SCAN+rVV10 with spin–orbit coupling": -5.48}, "static_screening_length_in_r²SCAN+rVV10_Å": 49.5, "carriers_trapped_by_the_perfect_sheet": {"about": "In the same cells and methods, the sheet with no defect was searched for a pair of holes or of electrons that traps itself, from joined atoms and broken bonds, and in HSE06 for a single carrier, from a few distortions. A positive depth means that they are lower trapped than in the band, and a negative one that the state is metastable. No barrier to trapping was calculated, and none of this was checked against a measurement.", "states": [{"carriers": "an electron", "structure_in_HSE06": "No bond is made or broken. The largest moment is 0.53 μB, on Mo.", "transition": "(0/-1)", "below_the_conduction_band_eV": {"HSE06": -0.29, "screened hybrid": -0.07}}]}, "formation_energy_eV_per_formula_unit": {"HSE06": -2.31, "r²SCAN+rVV10": -2.05, "rev-vdW-DF2": -1.85}}, "formation_energy_when_neutral_eV": {"from O₂ gas and solid Se (P3_121)": {"HSE06": -1.15, "r²SCAN+rVV10": -1.55, "rev-vdW-DF2": -1.64, "r²SCAN+rVV10 in the large cell": -1.56}, "on the two limits": "They are lower bounds, since a guest's own compounds with the host's elements may form first, which can raise them by several eV.", "Mo-rich, with O from O₂ gas": {"HSE06": -2.3, "r²SCAN+rVV10": -2.57, "rev-vdW-DF2": -2.57}, "Se-rich, with O from O₂ gas": {"HSE06": -1.15, "r²SCAN+rVV10": -1.55, "rev-vdW-DF2": -1.64}}, "charge_with_the_Fermi_level_at_mid_gap": {"HSE06": "0", "screened hybrid": "0", "r²SCAN+rVV10": "0", "rev-vdW-DF2": "0"}, "charges_stable_within_the_gap": {"HSE06": [0], "screened hybrid": [0]}, "charge_transition_levels": [], "agreement_of_the_methods": "HSE06, r²SCAN+rVV10 and rev-vdW-DF2 agree on the sign of the formation energy from the elements, and span 0.49 eV, or 30% of the largest. HSE06, screened hybrid, r²SCAN+rVV10 and rev-vdW-DF2 agree on its charge at mid-gap.", "states": [{"charge": 0, "method": "HSE06", "net_spin_μB": 0, "structure": "One O lies 0.68 Å inwards from a site of Se, with 3 Mo at 2.04 Å.", "Bader_charges_e": ["O -1.10"], "one_electron_levels_in_the_gap_eV": {"HSE06": [], "r²SCAN+rVV10 with spin–orbit coupling": []}, "nearest_atoms": ["O 0.00 0.00 0.89", "Mo 1.54 0.89 -0.12", "Mo 0.00 -1.77 -0.12", "Mo -1.54 0.89 -0.12", "Se 0.00 0.00 -1.92", "Se 1.58 -2.76 1.58", "Se 3.18 0.01 1.58", "Se 1.60 2.75 1.58", "Se -1.58 -2.76 1.58", "Se -1.60 2.75 1.58", "Se -3.18 0.01 1.58", "Mo 3.26 -1.88 -0.06", "Mo 0.00 3.76 -0.06", "Mo -3.26 -1.88 -0.06"]}], "run_times": ["r²SCAN+rVV10 single point in our DFT code (48 atoms): 16 s on 4 vCPUs (AMD EPYC).", "r²SCAN+rVV10 rough relaxations of the search, up to eight in turn, in our DFT code, 14 runs (48 atoms): 19 to 1,796 s each on 4 vCPUs (AMD EPYC, Intel Xeon).", "relaxations with a learned potential, and not DFT (48 atoms): 11 s on one shared H100.", "relaxations with the learned potential PET-MAD, and not DFT (48 atoms): 77 s on 16 vCPUs (Intel Xeon).", "r²SCAN+rVV10 single point in our DFT code, 3 runs (108 atoms): 47 to 50 s each on 16 vCPUs (AMD EPYC).", "r²SCAN+rVV10 relaxation in our DFT code, 7 runs (108 atoms): 59 to 233 s each on 16 vCPUs (AMD EPYC, Intel Xeon).", "HSE06 single point in our DFT code (108 atoms): 20 s on one H200.", "HSE06 relaxation in our DFT code (108 atoms): 15 s on one H200.", "HSE06 relaxation in our DFT code (108 atoms): 27 s on one H100.", "HSE06 search for a lower electronic state in our DFT code (108 atoms): 68 s on one H100.", "r²SCAN+rVV10 search for a lower electronic state in our DFT code (108 atoms): 356 s on 16 vCPUs (AMD EPYC).", "screened hybrid single point in our DFT code (108 atoms): 43 s on one H200.", "screened hybrid single point with a search for a lower electronic state in our DFT code (108 atoms): 54 s on one H200.", "rev-vdW-DF2 single point in our DFT code (108 atoms): 37 s on 16 vCPUs (AMD EPYC).", "rev-vdW-DF2 relaxation with a search for a lower electronic state in our DFT code (108 atoms): 68 s on 16 vCPUs (AMD EPYC).", "r²SCAN+rVV10 spin–orbit single point in our DFT code (108 atoms): 20 s on one H200.", "r²SCAN+rVV10 spin–orbit single point with a search for a lower electronic state in our DFT code (108 atoms): 25 s on one H200.", "r²SCAN+rVV10 single point in our DFT code (243 atoms): 16 s on one H100.", "r²SCAN+rVV10 relaxation in our DFT code (243 atoms): 25 s on one H200."]}